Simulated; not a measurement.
{"formula": "Li10PbSi2O10", "space_group": "C2/m", "property": "refractive index and optical absorption", "method": {"name": "r²SCAN by independent particles, moved to HSE06's gap, without excitons, local fields, phonons or spin–orbit coupling", "program": "dft", "known_error": "In our tests on 54 crystals with direct gaps over 1.2 eV, it missed the refractive index measured below the gap by 3% on average, while Abbe numbers were about a quarter too high, and absorption near the edge was often only half the measured."}, "notes": ["If p, d or f levels of Pb form a band edge, spin–orbit coupling mixes them, which can brighten a weak or forbidden transition, though not one that parity forbids, and can shrink the spread between polarisations.", "Coordinates of k are in the reciprocal axes of the conventional cell.", "The remaining notes are on the crystal's structure and ground state.", "The gap in r²SCAN is typically 20 to 30% too narrow, by our tests.", "With spin–orbit coupling a gap in r²SCAN is usually too narrow, so it needn't be nearer the real one than the gap without."], "caution": "Some of these results are doubtful; see the notes after them.", "structure": {"cell": {"a": 29.727, "b": 6.039, "c": 5.116, "beta": 99.46}, "sites": [["Li", "4i", 0.0078, 0, 0.7602], ["Li", "4i", 0.1761, 0, 0.4298], ["Li", "4i", 0.2298, 0, 0.1358], ["Li", "4i", 0.368, 0, 0.5137], ["Li", "8j", 0.0641, 0.214, 0.2298], ["Li", "8j", 0.1318, 0.2801, 0.0376], ["Li", "8j", 0.1949, 0.2586, 0.793], ["Pb", "4i", 0.461, 0, 0.2118], ["Si", "4i", 0.1005, 0, 0.6956], ["Si", "4i", 0.2807, 0, 0.6882], ["O", "4g", 0, 0.2501, 0], ["O", "4i", 0.0506, 0, 0.5031], ["O", "4i", 0.0946, 0, 0.01], ["O", "4i", 0.2277, 0, 0.739], ["O", "4i", 0.2856, 0, 0.3762], ["O", "4i", 0.4082, 0, 0.8566], ["O", "8j", 0.1298, 0.2186, 0.6437], ["O", "8j", 0.1937, 0.2741, 0.1756]], "relaxed_in": "r²SCAN", "starting_structure": "a calculated one from the Materials Project"}, "values": {"refractive_index_at_long_wavelengths": 1.76, "electronic_permittivity": 3.11, "refractive_index_at_589_nm": 1.8, "refractive_index_at_589_nm_by_polarisation": {"along b": 1.77, "at 36° from a": 1.78, "at 46° from c": 1.84}, "birefringence_at_long_wavelengths": 0.06, "birefringence_at_589_nm": 0.074, "abbe_number": 30, "onset_of_direct_absorption_at_1_per_μm_eV": 4.88, "onset_above_band_gap_eV": 0.88, "onset_of_direct_absorption_at_10_per_μm_eV": 4.93, "direct_absorption_at_589_nm_per_μm": 0, "efficiency_of_an_ideal_solar_cell_0.5_μm_thick_by_direct_absorption_percent": 0.0}, "ground_state": {"method": "r²SCAN", "program": "dft", "energy_above_hull_meV_per_atom": 2, "magnetic_order": "none"}, "notes_on_the_results": {"notes": ["Every transition is moved up by 0.58 eV, which makes the least direct gap 4.01 eV, as in HSE06. That is also its band gap.", "The transition across r²SCAN's least direct gap, at the zone-boundary point k = (0.5, 0.5, 0), is forbidden or nearly so: its Kane energy 2|p|²/m is under 0.01 eV. The first transition at that point whose mean Kane energy is 1 eV or more lies 0.92 eV higher.", "Direct absorption that is under 1 per μm, but can still matter in a thick piece, begins at the least direct gap of 4.01 eV.", "Some polarisation reaches 1 per μm at 4.78 eV, and at 5.11 eV all of them do, a spread of 0.33 eV. The first polarisation lies along b and the last at 38° from a, 90° apart.", "Up to 11 eV, the mean ε₂, smoothed, has peaks of 2.7 at 5.1 eV, 2.3 at 6.2 eV and 1.8 at 8.0 eV.", "Spin–orbit coupling, which is left out, narrows the least direct gap by 0.14 eV, and may move the onsets by as much.", "The onsets share the error of HSE06's gap. In our tests on crystals other than halides to which it gave 4 to 6 eV, HSE06 missed 14 measured band gaps by 0.4 eV on average, nearly always too narrow, and 28 edges of absorption by as much, either way."]}, "run_times": {"this_property": ["HSE06 single point with band energies (46 atoms, 12 k-points, bands at 4 k-points): 41 s on 16 vCPUs (AMD EPYC).", "r²SCAN single point with independent-particle optics, 2 runs (46 atoms, 40 k-points): 24 s (1 k-point for the optics, 65 empty bands) and 4.6 min (111 empty bands) on 16 vCPUs (AMD EPYC).", "Together these used 91 vCPU-minutes."]}}